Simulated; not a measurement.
{"formula": "Mo2Fe21B6", "space_group": "Fm-3m", "property": "magnetic ground state among collinear orders", "method": {"name": "r²SCAN", "program": "dft", "known_error": "On metals of V to Ni other than oxides and halides in our tests, it told rightly whether a magnet has a net moment or is an antiferromagnet in 82 of 96, made strong magnets' net moments 14% too large on average, and gave moments to 13 of 22 that have no magnetic order. Its competing phases and elements may have used any of our builds. Put on one zero, their energies agreed within 0.13 meV per atom in nine of ten, but about one magnetic run in fifty ended in another state."}, "notes": ["The moments are spins alone, and a site's is that within a sphere whose radius is about 0.4 of its atom's shortest bond.", "A label such as Fe1 counts that element's sites, in the structure's order.", "Moments that are too large can reverse the polarisation's sign, as they do in iron.", "r²SCAN puts the magnetic metals Cr, Fe and Co too low in energy beside many of their compounds, so one that has been made can seem unstable, most of all where that element is among its competing phases.", "In our tests r²SCAN made most magnetic metals' net moments too large, a few by over half. A weak moment can be several times too large, and even a large one may not be real."], "caution": "Some of these results are doubtful; see the notes after them.", "values": {"magnetic_order": "ferrimagnetic", "kind_of_order_is_decided_in_this_method": true, "net_moment_μB_per_formula_unit": 46.42, "magnetisation_T": 1.79, "site_moments_μB": {"Mo": -0.82, "Fe1": 3.11, "Fe2": 2.07, "Fe3": 2.58, "B": -0.2}, "spin_polarisation_at_fermi_level_percent": -9, "list_of_orders": [{"order": "parallel spins on Fe1, Fe2 and Fe3 with Mo opposed", "energy_meV_per_magnetic_atom": 0}, {"order": "spins opposed in none of the Fe3–Fe3 pairs at 2.35 Å, none of the Fe2–Fe2 pairs at 2.51 Å, all of the Fe1–Fe3 pairs at 2.59 Å and none of the Fe2–Fe3 pairs at 2.63 Å", "energy_meV_per_magnetic_atom": 50}, {"order": "spins opposed in none of the Fe3–Fe3 pairs at 2.35 Å, half of the Fe2–Fe2 pairs at 2.51 Å, half of the Fe1–Fe3 pairs at 2.59 Å and 1/4 of the Fe2–Fe3 pairs at 2.63 Å", "energy_meV_per_magnetic_atom": 163}, {"order": "spins opposed in all of the Fe3–Fe3 pairs at 2.35 Å, 1/3 of the Fe2–Fe2 pairs at 2.51 Å, half of the Fe1–Fe3 pairs at 2.59 Å and half of the Fe2–Fe3 pairs at 2.63 Å", "energy_meV_per_magnetic_atom": 213}]}, "structure": {"cell": {"a": 10.661}, "sites": [["Mo", "8c", 0.25, 0.25, 0.25], ["Fe", "4a", 0, 0, 0], ["Fe", "32f", 0.3823, 0.3823, 0.3823], ["Fe", "48h", 0, 0.1719, 0.1719], ["B", "24e", 0.276, 0, 0]], "relaxed_in": "r²SCAN", "starting_structure": "a calculated one from the Alexandria database"}, "ground_state": {"method": "r²SCAN", "program": "dft", "energy_above_hull_meV_per_atom": 64}, "notes_on_the_results": {"notes": ["By their coarse meshes of k-points, the list's energies can be several meV off.", "The polarisation is averaged over about 0.1 eV, and is negative since it favours the minority spin.", "This is the lowest state found from 17 collinear starts. The list's distances and energies, per Fe, are from rougher runs with fewer k-points, on the structure relaxed from parallel spins. With the two compared states relaxed and with the full k-points, the best other state whose large spins aren't parallel lies 47 meV per Fe higher. The list leaves out further states, from +205 up."]}}